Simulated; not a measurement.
{"formula": "Ag2MgMn2O6", "space_group": "R-3", "property": "effective masses", "method": {"name": "r²SCAN+U without spin–orbit coupling or phonons, as the bare bands' conductivity masses, averaged over each edge's carriers at 300 K", "program": "The DFT code and BoltzTraP2 26.3.1", "known_error": "We have no test on magnets, whose masses depend strongly on the functional and the U."}, "notes": ["A carrier's mass is the harmonic mean over directions.", "The distance to the next band is the least at one k-point, among the states within 0.1 eV of the edge.", "A density-of-states mass is that of one band with both spins which would hold as many carriers.", "The moments are held in their order, which a real crystal may have lost at 300 K. Another order, even of nearly the same energy, can halve or double a heavy mass.", "These masses can depend strongly on the U, and with the same U two codes differed by a quarter in one of our tests. Real carriers in such a crystal may hop as small polarons, which are left out.", "Coordinates of k are in the reciprocal axes of the conventional cell.", "The remaining notes are on the crystal's structure and ground state.", "In our tests on oxides, the gap in r²SCAN with a U missed measured ones by 0.5 eV on average, and was about as often too wide as too narrow.", "r²SCAN+U can choose the wrong magnetic order, or give one to a crystal that really has none."], "caution": "The crystal's structure or ground state is in some doubt; see the notes after the results.", "values": {"electron_mass_mₑ": 1.8, "electron_masses_by_direction_mₑ": {"in the ab plane": 1.6, "along c": 2.7}, "electron_density_of_states_mass_mₑ": 3.4, "effective_density_of_conduction_states_at_300_K_per_cm3": 1.6e+20, "conduction_bottom_at": "near k = (0.24, 0.34, 0.89)", "distance_to_the_next_conduction_band_of_its_spin_eV": 0.6, "distance_to_the_conduction_bottom_of_the_other_spin_eV": 0.78, "hole_mass_mₑ": 2.3, "hole_masses_by_direction_mₑ": {"in the ab plane": 2.1, "along c": 2.7}, "hole_density_of_states_mass_mₑ": 5.1, "effective_density_of_valence_states_at_300_K_per_cm3": 2.9e+20, "valence_top_at": "near k = (0.57, −0.11, 0.14)", "distance_to_the_next_valence_band_of_its_spin_eV": 0.19, "distance_to_the_valence_top_of_the_other_spin_eV": 0.23}, "structure": {"cell": {"a": 5.018, "c": 17.422}, "sites": [["Ag", "6c", 0, 0, 0.1646], ["Mg", "3a", 0, 0, 0], ["Mn", "6c", 0, 0, 0.3368], ["O", "18f", 0.0059, 0.3561, 0.9416]], "relaxed_in": "r²SCAN+U (U = 1.7 eV on Mn)", "starting_structure": "a calculated one from the Materials Project"}, "ground_state": {"method": "r²SCAN+U", "program": "dft", "energy_above_hull_meV_per_atom": 42, "magnetic_order": "ferromagnetic", "kind_of_order_is_decided_in_this_method": false}, "notes_on_the_results": {"notes": ["The remaining notes are on the crystal's structure and ground state.", "Learned potentials relaxed some other structures of this formula and put them higher, and DFT didn't calculate them, so one may still be lower.", "The magnetic order is undecided, since the lowest states are too close to rank with confidence.", "The gap depends on the order: in r²SCAN+U and on the same k-points, another state, with opposed spins and no net moment, has a gap that is 0.15 eV wider."]}, "run_times": {"this_property": ["r²SCAN+U single point with band energies, 6 runs (11 atoms, 400 k-points, spin-polarised): from 13 s (bands at 2 k-points) to 58 s (bands at 320 k-points) on 16 vCPUs (Intel Xeon), summing to 3.5 min.", "BoltzTraP2, band interpolation and Boltzmann transport (11 atoms, 6 bands, 582 irreducible k-points): 9 s on 4 vCPUs (AMD EPYC).", "Together these used 57 vCPU-minutes."]}}